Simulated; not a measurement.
{"formula": "RaIrF6", "space_group": "R-3m", "property": "refractive index and optical absorption", "method": {"name": "r²SCAN by independent particles, moved to HSE06's gap, without excitons, local fields, phonons or spin–orbit coupling", "program": "dft", "known_error": "We have no test on magnets, and in our tests on 54 other crystals with direct gaps over 1.2 eV, it missed the refractive index measured below the gap by 3% on average."}, "notes": ["Spin–orbit coupling, which is left out, may change the gap and this spectrum.", "The onsets share the error of HSE06's gap. In our one test on a magnet of a 4d or 5d metal HSE06's gap was about 2 eV wider than the measured one, and in 44 magnetic insulators of 3d metals it missed by 0.7 eV on average.", "Coordinates of k are in the reciprocal axes of the conventional cell.", "The remaining notes are on the crystal's structure and ground state.", "Nearly all the compounds of Ra from which the hull is built are copies of like elements' compounds, so a missing competing phase is likelier than usual.", "The magnetic orders were compared without spin–orbit coupling, which is strong on Ir, and can change which is lowest.", "r²SCAN can choose the wrong magnetic order, or give one to a crystal that really has none."], "caution": "Some of these results are doubtful; see the notes after them.", "structure": {"cell": {"a": 7.623, "c": 7.422}, "sites": [["Ra", "3a", 0, 0, 0], ["Ir", "3b", 0, 0, 0.5], ["F", "18h", 0.1162, 0.8838, 0.6613]], "relaxed_in": "r²SCAN", "starting_structure": "a guess, made by putting other elements into another crystal's structure, with its cell estimated from like compounds, by learned potentials and a fit to DFT's volumes"}, "values": {"refractive_index_at_long_wavelengths": 1.66, "electronic_permittivity": 2.75, "refractive_index_at_589_nm": 1.75, "refractive_index_at_589_nm_by_polarisation": {"across c": 1.74, "along c": 1.76}, "birefringence_at_long_wavelengths": 0.057, "birefringence_at_589_nm": 0.063, "abbe_number": null, "onset_of_direct_absorption_at_1_per_μm_eV": 2.23, "onset_above_band_gap_eV": 0.09, "onset_of_direct_absorption_at_10_per_μm_eV": 2.33, "direct_absorption_at_589_nm_per_μm": 0, "efficiency_of_an_ideal_solar_cell_0.5_μm_thick_by_direct_absorption_percent": 6.0}, "ground_state": {"method": "r²SCAN", "program": "dft", "energy_above_hull_meV_per_atom": 0, "magnetic_order": "ferromagnetic", "kind_of_order_is_decided_in_this_method": false}, "notes_on_the_results": {"notes": ["Every transition is moved up by 1.61 eV, which makes the least direct gap 2.14 eV, as in HSE06. That is also its band gap.", "The transition across r²SCAN's least direct gap, at the zone-boundary point k = (0.5, 0.5, 0), is forbidden or nearly so: its Kane energy 2|p|²/m is under 0.01 eV. No transition at that point up to 3.0 eV higher has a mean Kane energy of 1 eV.", "The polarisations' onsets lie close together: their spread, from where one reaches 1 per μm to where all do, is 0.06 eV.", "Up to 9 eV, the mean ε₂, smoothed by 0.1 eV, has peaks of 0.70 at 2.3 eV, 1.8 at 6.2 eV and 0.16 at 7.1 eV.", "The mean index doesn't rise from 656 nm to 486, where it is 1.70 and 1.58, so it has no Abbe number.", "Sunlight (AM1.5G) offers 11.7 mA/cm² above the band gap of 2.14 eV, of which a film 500 nm thick on a mirror, with no reflection at its front, absorbs 3.6. With only the radiative loss of a perfect absorber with that gap, a film's efficiency would be 6.0%. That is as uncertain as the absorption near the edge.", "The shift exceeds the gap that it corrects, so the strength of the absorption near the edge is uncertain. Where that absorption is strong, the index is uncertain too, even at long wavelengths. In a magnet one shift for all transitions is crude, and those within an ion's own shell, which colour many such crystals, are missing. Its magnetic order, with its orbitals, has less symmetry than the given structure, and so adds to any difference between polarisations. Domains, or warmth, would average that part out. If p, d or f levels of Ir form a band edge, spin–orbit coupling mixes them, which can brighten a weak or forbidden transition, though not one that parity forbids.", "The order of its spins splits polarisations that the given structure makes alike, so the spread of the onsets is unsure, and the birefringence may owe something to that order.", "The remaining notes are on the crystal's structure and ground state.", "The magnetic order is undecided, since the lowest states are too close to rank with confidence.", "A distortion to a lower symmetry strains the crystal by up to 2.4% and shifts atoms by up to 0.02 Å, which is averaged out in the structure that is given.", "Without a U, the gap in r²SCAN of a compound with moments on an open d shell can be several times too narrow."]}, "run_times": {"this_property": ["HSE06 single point with band energies (8 atoms, 60 k-points, bands at 4 k-points, spin-polarised): 37 s on 16 vCPUs (Intel Xeon).", "r²SCAN single point with independent-particle optics, 2 runs (8 atoms, 336 k-points, spin-polarised): 21 s (1 k-point for the optics, 22 empty bands) and 2.6 min (37 empty bands, k·p interpolation between the k-points) on 16 vCPUs (Intel Xeon).", "Together these used 58 vCPU-minutes."]}}